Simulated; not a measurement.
{"formula": "Ca2Pt4AuSi3", "space_group": "P-4m2", "property": "Mössbauer parameters", "of": {"nucleus": "197Au"}, "method": {"name": "r²SCAN", "program": "dft", "known_error": "Those of linear gold(I) were 11 to 38% too small, and those of square-planar gold(III) up to 1.9 mm/s off, most of all where the measured one is near zero."}, "notes": ["Spin–orbit coupling is left out, which can move the gradients at and beside Pt and Au. In our tests it moved some heavy elements' by next to nothing, and Bi's in Bi₂Se₃ by over half."], "structure": {"cell": {"a": 4.174, "c": 10.424}, "sites": [["Ca", "2g", 0, 0.5, 0.2546], ["Pt", "1a", 0, 0, 0], ["Pt", "1b", 0.5, 0.5, 0], ["Pt", "2g", 0, 0.5, 0.6568], ["Au", "1c", 0.5, 0.5, 0.5], ["Si", "1d", 0, 0, 0.5], ["Si", "2g", 0, 0.5, 0.8768]], "relaxed_in": "r²SCAN", "starting_structure": "a calculated one from the Alexandria database"}, "values": {"sites": {"Au": {"isomer_shift_mm_per_s": null, "quadrupole_splitting_mm_per_s": -0.1, "Vzz_1e21_V_per_m2": -0.94, "asymmetry": 0, "Vzz_axis": "along c"}}}, "ground_state": {"method": "r²SCAN", "program": "dft", "energy_above_hull_meV_per_atom": 88, "magnetic_order": "none"}, "notes_on_the_results": {"notes": ["The parameters are for atoms at rest. Velocities are for the γ ray of 77.3 keV. The splitting has the sign of eQVzz, for the ground level's tabulated quadrupole moment Q of +547 mb (Stone, IAEA, INDC(NDS)-0833, 2021).", "At Au the isomer shift comes out as +2.25 mm/s.", "At Au, a coarser mesh of k-points changes the quadrupole splitting by 0.01 mm/s.", "By Löwdin's projections in the DFT code, Au's d orbitals hold 9.65 electrons, and dxy + dx²−y² − (dxz + dyz)/2 − dz² is −0.03, with z along the axis of Vzz. These counts move charge from anions to cations, so they compare only between sites with like neighbours, and to about 0.03 electron. A positive imbalance makes Vzz more positive, but uneven p orbitals, which aren't counted, often outweigh it.", "The isomer shift is against a source in Pt, from the density at the nucleus by a straight line that is fitted to the measured shifts of 12 sites. It misses those by nearly a fifth of their range, so the shift isn't given as a value."]}, "run_times": {"this_property": ["r²SCAN single point with electric field gradients (10 atoms, 2,250 k-points): 97 s on 4 vCPUs (Intel Xeon).", "r²SCAN single point with electric field gradients on a coarser k-mesh as a check (10 atoms, 968 k-points): 2.3 min on 4 vCPUs (Intel Xeon).", "r²SCAN single point (10 atoms, 486 k-points): 34 s on 4 vCPUs (AMD EPYC).", "Together these used 18 vCPU-minutes."]}}